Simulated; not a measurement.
{"formula": "KLi2Cu3As2", "space_group": "R-3m", "property": "electric field gradients and quadrupole couplings", "method": {"name": "r²SCAN", "program": "dft", "known_error": "In our tests on 74 crystals, 83 quadrupole couplings of various elements lay typically 10% from the measured ones, and within 25% four times in five, though small ones can be far off."}, "notes": ["The gradients are for atoms at rest. Vzz is the tensor's principal value of largest size. A coupling is the size of eQVzz/h, for the isotope's tabulated quadrupole moment Q (Stone, IAEA, INDC(NDS)-0833, 2021)."], "caution": "The crystal's structure or ground state is in some doubt; see the notes after the results.", "structure": {"cell": {"a": 4.972, "c": 22.201}, "sites": [["K", "3a", 0, 0, 0], ["Li", "6c", 0, 0, 0.432], ["Cu", "9d", 0.5, 0, 0.5], ["As", "6c", 0, 0, 0.2508]], "relaxed_in": "r²SCAN", "starting_structure": "a calculated one, made by putting other elements into a structure from the Materials Project or the Crystallography Open Database and relaxing it with the learned potential PET-OMat"}, "values": {"sites": {"K": {"Vzz_1e21_V_per_m2": -0.41, "asymmetry": 0.0, "isotope": "39K", "quadrupole_coupling_size_MHz": 0.603, "highest_NQR_line_MHz": 0.301}, "Li": {"Vzz_1e21_V_per_m2": 0.181, "asymmetry": 0.0, "isotope": "7Li", "quadrupole_coupling_size_MHz": 0.175, "highest_NQR_line_MHz": 0.087}, "Cu": {"Vzz_1e21_V_per_m2": -7.53, "asymmetry": 0.2, "Vzz_axis": "at 16° to its shortest bond (to As)", "isotope": "63Cu", "quadrupole_coupling_size_MHz": 40.0, "highest_NQR_line_MHz": 20.2}, "As": {"Vzz_1e21_V_per_m2": 1.53, "asymmetry": 0.0, "isotope": "75As", "quadrupole_coupling_size_MHz": 11.5, "highest_NQR_line_MHz": 5.74}}}, "ground_state": {"method": "r²SCAN", "program": "dft", "energy_above_hull_meV_per_atom": 38, "magnetic_order": "none"}, "notes_on_the_results": {"notes": ["By Löwdin's projections, Cu's d orbitals hold 9.80 electrons, and dxy + dx²−y² − (dxz + dyz)/2 − dz² is +0.09, with z along the axis of Vzz. These counts move charge from anions to cations, so they compare only between sites with like neighbours, and to about 0.03 electron. A positive imbalance makes Vzz more positive, but uneven p orbitals, which aren't counted, often outweigh it.", "The remaining notes are on the crystal's structure and ground state.", "In r²SCAN, a gap as narrow as this crystal's is often half the real one, or less."]}, "run_times": {"this_property": ["r²SCAN single point with electric field gradients (8 atoms, 256 k-points): 8 s on 4 vCPUs (AMD EPYC).", "r²SCAN single point (8 atoms, 256 k-points): 13 s on 4 vCPUs (Intel Xeon).", "Together these used 84 vCPU-seconds."]}}